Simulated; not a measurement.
{"formula": "HfCo4Pd", "space_group": "F-43m", "property": "magnetic moments under pressure", "method": {"name": "r²SCAN, from cells of slightly less and more volume with the shape and atoms relaxed, at 0 K", "program": "dft", "known_error": "In our tests of r²SCAN on three strongly magnetic metals, the net moment's fall with pressure was within 12% of the measured one in two of them, but three times too small in YFe₂, and in 29 crystals whose d ln m/d ln V was 1 or more, another meta-GGA found no magnetic order in half, and typically differed by a factor of two in the rest."}, "notes": ["The values leave out spin–orbit coupling.", "The remaining notes are on the crystal's structure and ground state.", "r²SCAN puts the magnetic metals Cr, Fe and Co too low in energy beside many of their compounds, so one that has been made can seem unstable, most of all where that element is among its competing phases.", "r²SCAN can give a metal moments that are too large, or that the real one lacks, and can choose the wrong order."], "caution": "Some of these results are doubtful; see the notes after them.", "structure": {"cell": {"a": 6.775}, "sites": [["Hf", "4a", 0, 0, 0], ["Co", "16e", 0.6252, 0.6252, 0.6252], ["Pd", "4c", 0.25, 0.25, 0.25]], "relaxed_in": "r²SCAN", "starting_structure": "a calculated one from the Alexandria database"}, "values": {"log_moment_slope_with_log_volume": 0.77, "hydrostatic_bulk_modulus_GPa": 193}, "ground_state": {"method": "r²SCAN", "program": "dft", "energy_above_hull_meV_per_atom": 70, "magnetic_order": "ferromagnetic"}, "notes_on_the_results": {"notes": ["With 2% less and more volume (steps of 0.02 in ln V), and the shape and atoms relaxed, in the same magnetic order, the pressure changes by +4.03 and −3.68 GPa, which is a bulk modulus of 193 GPa.", "The integral of the spin density's size, which is 1.44 μB per atom, changes by −1.60% when squeezed and by +1.49% when stretched, so d ln m/d ln V is 0.77. The net moment changes by −0.076 and +0.065 μB per formula unit.", "Its elastic constants didn't settle whether the structure is mechanically stable, and these results are for it with its symmetry kept."]}, "run_times": {"this_property": ["r²SCAN relaxation in a fixed cell, 3 runs (6 atoms, 11×11×11 k-mesh, spin-polarised): from 11 s (1 step) to 25 s (3 steps) on 16 vCPUs (Intel Xeon), summing to 60 s."]}}